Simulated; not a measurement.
{"formula": "TaN", "space_group": "P-62m", "property": "thermal expansion", "method": {"name": "the quasi-harmonic approximation to first order (Grüneisen's relation), by finite displacements in r²SCAN", "program": "The DFT code for the forces and stresses, with our own scripts for the phonons and their sums", "known_error": "In our test of r²SCAN on 24 metals, mostly elements, the mean coefficient near 300 K was typically 10% from the measured one, and nine in ten were within 27%, while along an axis r²SCAN and PBEsol differed by up to 7 × 10⁻⁶/K in seven metals, and by 17 in a layered one."}, "notes": ["The phonons are frozen waves at 2 special wavevectors, in supercells of up to 24 atoms, with the crystal pulled and pushed by up to 0.8%.", "The modes and the stiffness are kept as at 0 K, so above 300 K a real crystal's coefficient usually rises further than these do.", "The full quasi-harmonic approximation, which lets the crystal soften as it swells, is no surer than the first order. Here it takes each frequency as a straight line in the strain, which raised its value by 1 to 8% in our test on seven cubic crystals.", "In our test, a finer set of wavevectors typically moved the Grüneisen parameter of a group of modes by under 0.1, but by up to 0.4, and its mean frequency by up to 6%.", "In a metal the axes are much less sure than their mean.", "Left out are defects, melting and other changes of phase, and any anharmonicity beyond the modes' shift with strain.", "The electrons are smeared by 0.25 eV, which weakens any anomaly that comes from the Fermi surface.", "A mean coefficient is over the directions, and at one temperature unless a range is named. The bulk moduli are Reuss's bound. Those at 0 and 300 K are the static lattice's at those temperatures' volumes, so they have only the softening that comes from swelling. The modes are grouped by frequency, and their Grüneisen parameters are weighted by heat capacity. Those, the thermal pressures and any compliances are at the volume of 0 K with zero-point motion, and the mean coefficient is the thermal pressure over three times the modulus there.", "The values leave out spin–orbit coupling."], "structure": {"cell": {"a": 5.2, "c": 2.91}, "sites": [["Ta", "1a", 0, 0, 0], ["Ta", "2d", "1/3", "2/3", 0.5], ["N", "3f", 0.3925, 0, 0]], "relaxed_in": "r²SCAN", "starting_structure": "a measured one from the Crystallography Open Database"}, "values": {"mean_linear_expansion_at_300_K_1e-6_per_K": 4.1, "expansion_by_axis_at_300_K_1e-6_per_K": {"a": 3.4, "b": 3.4, "c": 5.4}, "thermal_pressure_by_axis_at_300_K_MPa_per_K": {"a": 3.5, "b": 3.5, "c": 4.9}, "compliances_at_0_K_per_TPa": {"S11 + S12": 1.44, "S13": -0.34, "S33": 1.62}, "mean_linear_expansion_by_temperature_1e-6_per_K": {"100 K": 1.6, "200 K": 3.1, "300 K": 4.1, "400 K": 4.7, "500 K": 5.0, "700 K": 5.4, "1000 K": 5.6, "1300 K": 5.7}, "mean_linear_expansion_from_300_to_1000_K_1e-6_per_K": 5.2, "fully_quasi_harmonic_expansion_at_300_K_1e-6_per_K": 4.2, "mean_gruneisen_parameter_at_300_K": 1.49, "mean_frequency_by_half_of_the_modes_cm-1": {"lower": 175, "upper": 621}, "gruneisen_parameter_by_half_of_the_modes": {"lower": 1.4, "upper": 1.6}, "part_of_mean_expansion_by_half_of_the_modes_1e-6_per_K": {"lower": 2.5, "upper": 1.6}, "thermal_pressure_at_300_K_MPa_per_K": 3.9, "zero_point_swelling_percent_of_volume": 0.51, "volume_at_300_K_Å3_per_atom": 11.44, "density_at_300_K_g_per_cm3": 14.15, "static_bulk_modulus_GPa": 325, "bulk_modulus_at_0_K_GPa": 320, "bulk_modulus_at_300_K_GPa": 317, "heat_capacity_at_constant_pressure_at_300_K_J_per_K_mol_atoms": 18.2, "specific_heat_at_300_K_J_per_g_K": 0.186, "electrons_part_of_heat_capacity_J_per_K_mol_atoms": 0.1}, "measured": ["The measured bulk modulus is 288 GPa, from compressibility measurements (quoted by Friedrich et al., Materials, 2011).", "Measured: bulk modulus 288 GPa (powder, synchrotron X-ray diffraction in a diamond anvil cell).", "Measured: density 14.36 g/cm³ (hexagonal, theoretical density).", "Measured: density 14.1 g/cm³ (hexagonal, directly measured, not X-ray density).", "Measured: heat capacity 41 J/(mol K) (ε, hexagonal).", "Measured: linear thermal expansion coefficient 3.2 10⁻⁶/K (ε, hexagonal).", "Measured: volume 11.34 Å³/atom (diffraction)."], "ground_state": {"method": "r²SCAN", "program": "dft", "energy_above_hull_meV_per_atom": 0, "magnetic_order": "none"}, "notes_on_the_results": {"notes": ["The wavevectors were chosen by the learned potentials PET-OMAD and PET-MAD, which give 4.3 and 4.0 × 10⁻⁶/K for the mean coefficient, on structures that the potentials relaxed and DFT didn't. In our tests such a set typically missed a denser one's mean coefficient by 1%, and one time in ten by 4%, and an axis by three times as much.", "No mode at these wavevectors has a negative Grüneisen parameter.", "In DFT the crystal passes our test of stability at the wavevectors that give these numbers, near the volume that zero-point motion gives it. It is stable throughout the zone in the learned potentials PET-OMAD, PET-MAD and PET-OMat, on structures that the potentials relaxed and DFT didn't.", "A separate calculation of its harmonic spectrum, by frozen waves, found no imaginary mode at its own wavevectors."]}, "run_times": {"this_property": ["The learned potential PET-OMAD, relaxation, and quasi-harmonic phonons in supercells (6-atom unit cell): 66 s on 4 vCPUs (AMD EPYC).", "The learned potential PET-MAD, relaxation, and quasi-harmonic phonons in supercells (6-atom unit cell): 69 s on 4 vCPUs (AMD EPYC).", "The learned potential PET-OMat, relaxation, and quasi-harmonic phonons in supercells (6-atom unit cell): 64 s on 4 vCPUs (AMD EPYC).", "r²SCAN single point, 12 runs (6 atoms, 1,700 k-points): 6 to 13 s each on 4 vCPUs (AMD EPYC), summing to 2.0 min.", "r²SCAN single point, 28 runs (24 atoms): from 14 s (120 k-points) to 46 s (140 k-points) on 16 vCPUs, summing to 11 min.", "Together these used 3.2 vCPU-hours."]}}